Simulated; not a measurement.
{"formula": "MnAl2O4", "space_group": "Fd-3m", "property": "relaxed structure and ground state", "method": {"name": "r²SCAN+rVV10", "program": "dft", "in_general": "The crystal is relaxed with density functional theory in a plane-wave PAW code, using r²SCAN+rVV10, with spin. That is r²SCAN, a meta-GGA functional, with the nonlocal rVV10 term for dispersion forces. DFT starts from a learned potential's guess (PET-MAD or PET-OMat) where that lies near the starting structure, and from the starting structure too where the guess goes far. A few collinear magnetic orders are tried wherever a moment survives, and the relaxation keeps the starting symmetry unless such an order lowers it. All this is at 0 K, for perfectly ordered crystals, without zero-point energy, spin–orbit coupling or a Hubbard U."}, "structure": {"origin_choice": 2, "cell": {"a": 8.179}, "sites": [["Mn", "8a", 0.125, 0.125, 0.125], ["Al", "16d", 0.5, 0.5, 0.5], ["O", "32e", 0.2662, 0.2662, 0.2662]], "relaxed_in": "r²SCAN+rVV10", "starting_structure": "a calculated one from the Materials Project", "before_relaxation": {"space_group": "Fd-3m", "origin_choice": 2, "cell": {"a": 8.187}, "sites": [["Mn", "8a", 0.125, 0.125, 0.125], ["Al", "16d", 0.5, 0.5, 0.5], ["O", "32e", 0.2664, 0.2664, 0.2664]]}}, "values": {"volume_Å3_per_atom": 9.77, "density_g_per_cm3": 4.2, "formation_energy_eV_per_atom": -2.982, "cohesive_energy_eV_per_atom": 6.17, "band_gap_eV": 3.17, "least_direct_gap_eV": 3.17, "magnetic_order": "antiferromagnetic", "net_spin_moment_μB_per_formula_unit": 0.0, "largest_atomic_spin_moment_μB": 3.93}, "notes_on_the_results": {"notes": ["Relaxed MnAl₂O₄: space group Fd-3m, 14 atoms in the primitive cell, 9.77 Å³ per atom, 4.20 g/cm³", "Neighbours: Mn has 4 O at 2.00 Å [MnO₄ tetrahedron]. Al has 6 O at 1.92 Å [AlO₆ octahedron, angles 82 to 98°]. O has 3 Al at 1.92 Å and 1 Mn at 2.00 Å. The shortest Al–Al distance is 2.89 Å, Mn–Al 3.39 Å and Mn–Mn 3.54 Å.", "Formation energy: −2.982 eV per atom, from antiferromagnetic δ-Mn (space group Im-3m, lower in r²SCAN+rVV10 than its usual form), fcc Al (space group Fm-3m) and O₂ molecules.", "Magnetism: antiferromagnetic, with no net moment. Spins are opposed in all of the Mn–Mn pairs at 3.54 Å. The spins form alternating (100) layers, 2.0 Å apart. The moments within atomic spheres, whose radii are about 0.4 of each atom's shortest bond and so grow with it, are Mn ±3.93, O ±0.05 μB.", "This is the lowest state found from five collinear starts. On the structure relaxed from parallel spins, rougher runs with fewer k-points give the states these energies in meV per Mn, by the share of Mn–Mn pairs that are opposed: this order (all at 3.54 Å), −42; 3/4 at 3.54 Å, −34; half at 3.54 Å, −25; 1/4 at 3.54 Å, −13.7; parallel, 0. With the full k-points, and relaxed only where that promised a gain, this state lies 42 meV per Mn below parallel spins. This order promised next to none, so its structure is the one to which the parallel start relaxed.", "Band gap (r²SCAN+rVV10): 3.17 eV, direct, at Γ."]}, "run_times": {"this_calculation": ["r²SCAN+rVV10 single point, 8 runs (spin-polarised): from 4 s (14 atoms, 4×4×4 k-mesh) to 9 s (14 atoms, 7×7×7 k-mesh) on 4 vCPUs (AMD EPYC), summing to 49 s.", "r²SCAN+rVV10 relaxation (14 atoms, 4×4×4 k-mesh, spin-polarised, 5 steps): 8 s on 4 vCPUs (AMD EPYC).", "r²SCAN+rVV10 single point with band energies (14 atoms, 7×7×7 k-mesh, bands at 32 k-points, spin-polarised): 23 s on 16 vCPUs (Intel Xeon).", "r²SCAN+rVV10 single point with band energies (14 atoms, 7×7×7 k-mesh, bands at 9 k-points, spin-polarised): 12 s on 4 vCPUs (Intel Xeon).", "Together these used 11 vCPU-minutes."]}}